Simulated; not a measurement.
{"formula": "Bi4Ti3O12", "space_group": "I4/mmm", "property": "band gap under pressure", "method": {"name": "r²SCAN, from cells of slightly less and more volume with the shape and atoms relaxed, at 0 K", "program": "dft", "known_error": "In our tests of r²SCAN on nine mostly stiff crystals without moments, the gap's dE/d ln V was on average 1.0 eV from the measured one and its dE/dP 7 meV per GPa, though a soft crystal's error per GPa can be many times that."}, "notes": ["The slopes leave out spin–orbit coupling, which can change them.", "The remaining notes are on the crystal's structure and ground state.", "The gap in r²SCAN is typically 20 to 30% too narrow, by our tests.", "With spin–orbit coupling a gap in r²SCAN is usually too narrow, so it needn't be nearer the real one than the gap without."], "caution": "Some of these results are doubtful; see the notes after them.", "values": {"gap_slope_with_pressure_meV_per_GPa": null, "gap_slope_with_log_volume_eV": null, "least_direct_gap_slope_with_log_volume_eV": null, "hydrostatic_bulk_modulus_GPa": 140}, "structure": {"cell": {"a": 3.811, "c": 32.764}, "sites": [["Bi", "4e", 0, 0, 0.2886], ["Bi", "4e", 0, 0, 0.4332], ["Ti", "2a", 0, 0, 0], ["Ti", "4e", 0, 0, 0.128], ["O", "4c", 0, 0.5, 0], ["O", "4d", 0, 0.5, 0.25], ["O", "4e", 0, 0, 0.0598], ["O", "4e", 0, 0, 0.1822], ["O", "8g", 0, 0.5, 0.1156]], "relaxed_in": "r²SCAN", "starting_structure": "a calculated one from the Materials Project"}, "ground_state": {"method": "r²SCAN", "program": "dft", "energy_above_hull_meV_per_atom": 58, "band_gap_eV": 1.98, "band_gap_with_spin_orbit_eV": 1.54, "magnetic_order": "none"}, "notes_on_the_results": {"notes": ["With 2% less and more volume (steps of 0.02 in ln V), and the shape and atoms relaxed, the pressure changes by +2.92 and −2.68 GPa, which is a bulk modulus of 140 GPa. Each 1% of volume changes a by 0.20% and c by 0.59%.", "The r²SCAN gap changes by +104 meV when squeezed and by −205 meV when stretched. Those make no single slope. The squeezed side alone gives a dE/d ln V of −5.22 eV and the stretched side −10.23, and neither counts as a result.", "The least direct gap changes by +93 meV when squeezed and by −195 meV when stretched. Those make no single slope. The squeezed side alone gives a dE/d ln V of −4.67 eV and the stretched side −9.77, and neither counts as a result.", "A small strain leads to a lower energy, so the structure may be unstable, and these results are for it with its symmetry kept.", "The remaining notes are on the crystal's structure and ground state.", "The crystal lies 58 meV per atom above another structure of this formula, one from the Materials Project in space group Pc."]}, "run_times": {"this_property": ["r²SCAN relaxation in a fixed cell, 5 runs (19 atoms, 200 k-points): from 7 s (1 step) to 40 s (8 steps) on 16 vCPUs (AMD EPYC), summing to 1.8 min.", "r²SCAN single point with band energies, 3 runs (19 atoms, 49 k-points, bands at 34 k-points): 12 to 14 s each on 4 vCPUs (AMD EPYC), summing to 38 s.", "Together these used 31 vCPU-minutes."]}}